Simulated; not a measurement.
{"formula": "Rb2AgVS4", "space_group": "Fddd", "property": "band gap under pressure", "method": {"name": "r²SCAN+rVV10, from cells of slightly less and more volume with the shape and atoms relaxed, at 0 K", "program": "dft", "known_error": "In our tests of r²SCAN on nine mostly stiff crystals without moments, the gap's dE/d ln V was on average 1.0 eV from the measured one and its dE/dP 7 meV per GPa, though a soft crystal's error per GPa can be many times that."}, "notes": ["The remaining notes are on the crystal's structure and ground state.", "r²SCAN+rVV10 puts Cu's and Ag's filled d levels too high, so such a compound's gap is typically 0.6 to 1.1 eV too narrow, and can close."], "caution": "Some of these results are doubtful; see the notes after them.", "structure": {"origin_choice": 2, "cell": {"a": 5.784, "b": 13.261, "c": 22.892}, "sites": [["Rb", "16g", 0.125, 0.125, 0.4439], ["Ag", "8a", 0.125, 0.125, 0.125], ["V", "8b", 0.125, 0.125, 0.625], ["S", "32h", 0.0796, 0.2773, 0.9309]], "relaxed_in": "r²SCAN+rVV10", "starting_structure": "a measured one from the Crystallography Open Database"}, "values": {"gap_slope_with_pressure_meV_per_GPa": 0.5, "gap_slope_with_log_volume_eV": -0.01, "least_direct_gap_slope_with_log_volume_eV": 0.02, "hydrostatic_bulk_modulus_GPa": 20.4}, "ground_state": {"method": "r²SCAN+rVV10", "program": "dft", "energy_above_hull_meV_per_atom": 0, "band_gap_eV": 1.57, "magnetic_order": "none"}, "notes_on_the_results": {"notes": ["With 2% less and more volume (steps of 0.02 in ln V), and the shape and atoms relaxed, the pressure changes by +0.43 and −0.39 GPa, which is a bulk modulus of 20.4 GPa. Each 1% of volume changes a by 0.14%, b by 0.42% and c by 0.43%.", "The r²SCAN+rVV10 gap changes by 0 meV when squeezed and by 0 meV when stretched, so dE/d ln V is −0.01 eV and dE/dP is 0.5 meV per GPa.", "The least direct gap changes by 0 meV when squeezed and by 0 meV when stretched, so its dE/d ln V is 0.02 eV and its dE/dP is −0.8 meV per GPa.", "A slope of under 1 eV in the volume is within the method's error, so even its sign is unsure."]}, "run_times": {"this_property": ["r²SCAN+rVV10 relaxation in a fixed cell, 8 runs (16 atoms, 120 k-points): from 11 s (1 step) to 26 s (3 steps) on 16 vCPUs (AMD EPYC), summing to 2.7 min.", "r²SCAN+rVV10 single point with band energies, 3 runs (16 atoms, 20 k-points): from 8 s (bands at 23 k-points) to 10 s (bands at 24 k-points) on 16 vCPUs (AMD EPYC), summing to 27 s.", "Together these used 50 vCPU-minutes."]}}